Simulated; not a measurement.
{"formula": "Am(HF)(BF4)2F", "space_group": "P2_1/m", "property": "Bader charges", "method": {"name": "r²SCAN, with Bader's analysis of the density", "program": "our DFT code", "known_error": "In our tests on over 100 crystals, our DFT code's and VASP's mean charges of an element differed by 0.01 e in the median, and by about 0.3 e at most, in perchlorates, where our DFT code's match a calculation with all the electrons."}, "notes": ["Sites are numbered by element in the order of the structure's list, and are given only where an element's atoms differ by 0.05 e or more.", "A Bader charge is not an oxidation state: in a salt it's usually smaller, and in an alloy it also counts how the atoms share the space.", "Our own script averages the atoms' charges, and gives any maximum of the density on a bond between two like atoms of a non-metal or metalloid to those atoms.", "The values leave out spin–orbit coupling.", "The remaining notes are on the crystal's structure and ground state.", "Nearly all the compounds of Am from which the hull is built are copies of like elements' compounds, so a missing competing phase is likelier than usual.", "A partly filled 5f shell has several states in r²SCAN, and a calculation can end in one that is up to 0.1 eV per atom above the lowest, with another gap and another ranking of the magnetic orders. In our tests against measurement, r²SCAN bound trivalent americium too weakly, by about 0.8 eV for each Am atom, and tetravalent by 0.4. So it can make americium divalent where it really isn't.", "The ground state's moments on americium are the spins alone, without the orbital moments that spin–orbit coupling brings. In trivalent americium, the usual kind, the orbital moment cancels the spin, so americium may really have no moment.", "r²SCAN puts the filled 5f levels of americium too high and the empty ones too low, so the real gap may be much wider than r²SCAN's, as it was by 1.5 to 2 eV in our tests of three dioxides.", "The ground state's two gaps alone don't show whether spin–orbit coupling has inverted the bands.", "With spin–orbit coupling a gap in r²SCAN is usually too narrow, unless the bands are inverted, so it needn't be nearer the real one than the gap without.", "r²SCAN can choose the wrong magnetic order, or give one to a crystal that really has none."], "caution": "The crystal's structure or ground state is in some doubt; see the notes after the results.", "values": {"mean_charges_e": {"Am": 2.43, "B": 2.53, "H": 0.77, "F": -0.83}, "charges_of_unlike_sites_e": {"F1": -0.74, "F2": -0.84, "F3": -0.85, "F4": -0.85, "F5": -0.83, "F6": -0.77, "F7": -0.85, "F8": -0.84}, "mean_basin_volumes_Å3": {"Am": 16.6, "B": 1.0, "H": 0.9, "F": 14.9}}, "structure": {"cell": {"a": 7.133, "b": 5.956, "c": 8.675, "beta": 113.04}, "sites": [["Am", "2e", 0.2338, 0.25, 0.1538], ["B", "2e", 0.4267, 0.25, 0.8095], ["B", "2e", 0.7418, 0.25, 0.5502], ["H", "2e", 0.9445, 0.25, 0.3597], ["F", "2a", 0, 0, 0], ["F", "2e", 0.2823, 0.25, 0.8841], ["F", "2e", 0.3365, 0.25, 0.6402], ["F", "2e", 0.5755, 0.25, 0.3958], ["F", "2e", 0.9225, 0.25, 0.5234], ["F", "2e", 0.9476, 0.25, 0.2496], ["F", "4f", 0.2644, 0.5583, 0.3583], ["F", "4f", 0.447, 0.5583, 0.1306]], "relaxed_in": "r²SCAN", "starting_structure": "a guess, made by putting other elements into another crystal's structure, with its cell estimated from like compounds, by learned potentials and a fit to DFT's volumes"}, "ground_state": {"method": "r²SCAN", "program": "our DFT code", "energy_above_hull_meV_per_atom": 0, "magnetic_order": "ferromagnetic", "kind_of_order_is_decided_in_this_method": false}, "notes_on_the_results": {"notes": ["The remaining notes are on the crystal's structure and ground state.", "The magnetic order is undecided, since the lowest states are too close to rank with confidence."]}, "run_times": {"this_property": ["Our DFT code, r²SCAN single point with Bader charges (28 atoms, 120 k-points, spin-polarised): 47 s on 16 vCPUs (AMD EPYC)."]}}